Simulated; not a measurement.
{"formula": "C14H10ClNO2", "space_group": "Cc", "property": "spin–orbit splittings at the band edges", "method": {"name": "r²SCAN with spin–orbit coupling", "program": "dft", "known_error": "In our tests on 11 semiconductors with no atom heavier than tellurium, r²SCAN's split-off energies were typically 5% under the measured ones (in Carrier and Wei, arXiv:cond-mat/0403409), while its gaps are usually too narrow, and its spin splittings have had only one test against measurement (Sakano et al., arXiv:1205.3005)."}, "notes": ["The bands, and so the gap, were made self-consistent with spin–orbit coupling, with no atom moved.", "Coordinates of k are in the reciprocal axes of the conventional cell.", "The remaining notes are on the crystal's structure and ground state.", "In a crystal of molecules, the gap in r²SCAN+rVV10 was typically 35 to 45% narrower than by G₀W₀ in our tests."], "structure": {"cell": {"a": 9.196, "b": 22.245, "c": 6.911, "beta": 124.13}, "sites": [["C", "4a", 0, 0.0019, 0], ["C", "4a", 0.0026, 0.0641, 0.9892], ["C", "4a", 0.1443, 0.2727, 0.0394], ["C", "4a", 0.151, 0.324, 0.7398], ["C", "4a", 0.172, 0.0212, 0.5693], ["C", "4a", 0.1786, 0.084, 0.0475], ["C", "4a", 0.2011, 0.4961, 0.3734], ["C", "4a", 0.2033, 0.4334, 0.3626], ["C", "4a", 0.2238, 0.2822, 0.9204], ["C", "4a", 0.3505, 0.4705, 0.9433], ["C", "4a", 0.3547, 0.4023, 0.4217], ["C", "4a", 0.4205, 0.1523, 0.2981], ["C", "4a", 0.4963, 0.1949, 0.4795], ["C", "4a", 0.502, 0.1435, 0.1794], ["H", "4a", 0.0807, 0.4815, 0.8252], ["H", "4a", 0.0836, 0.4089, 0.3055], ["H", "4a", 0.1729, 0.1025, 0.8967], ["H", "4a", 0.1947, 0.24, 0.1783], ["H", "4a", 0.2109, 0.3318, 0.6446], ["H", "4a", 0.2496, 0.1163, 0.3692], ["H", "4a", 0.3412, 0.2573, 0.9701], ["H", "4a", 0.3504, 0.4219, 0.9508], ["H", "4a", 0.3553, 0.3536, 0.4111], ["H", "4a", 0.4486, 0.1108, 0.0391], ["O", "4a", 0.2239, 0.0728, 0.6009], ["O", "4a", 0.2748, 0.0255, 0.0942], ["N", "4a", 0.2672, 0.1233, 0.2383], ["Cl", "4a", 0.399, 0.2085, 0.6307]], "relaxed_in": "r²SCAN+rVV10", "starting_structure": "a measured one from the Crystallography Open Database"}, "values": {"r²SCAN_gap_without_the_coupling_eV": 3.02, "r²SCAN_gap_with_the_coupling_eV": 3.02, "valence_top_at": "near k = (0.58, 0.08, −0.42)", "conduction_bottom_at": "zone-boundary point k = (0, 1, 0)", "valence_spin_splitting_meV": 0, "conduction_spin_splitting_meV": 0, "conduction_spin_splitting_coefficient_α_eV_Å": "under 0.05"}, "ground_state": {"method": "r²SCAN+rVV10", "program": "dft", "energy_above_hull_meV_per_atom": 254, "magnetic_order": "none"}, "notes_on_the_results": {"notes": ["Without the coupling, neither edge is a threefold level that lies clear of the other bands, so no split-off energy is given.", "Spins at the valence edge: the band's two branches lie within 1 meV of each other. The edge lies 0.184 Å⁻¹ from the zone-boundary point k = (0.5, 0.5, −0.5), where time reversal makes them meet, and 1.5 meV higher than the band there. That is more than the splitting, so the edge has been moved by something else, and no linear coefficient describes it.", "Spins at the conduction edge: the band's two branches lie within 1 meV of each other. Near the zone-boundary point k = (0, 1, 0) they have no splitting that is linear in k, or one with a coefficient under 0.05 eV Å.", "The remaining notes are on the crystal's structure and ground state.", "Its volume ends 6% smaller than in the measured structure from which it began. The calculation leaves out thermal and zero-point expansion."]}, "run_times": {"this_property": ["r²SCAN single point, 2 runs (56 atoms): 23 s (20 k-points) and 34 s (80 k-points) on 16 vCPUs (Intel Xeon).", "r²SCAN single point with band energies, 2 runs (56 atoms, 20 k-points): 25 s (bands at 48 k-points) and 34 s (bands at 63 k-points) on 16 vCPUs (AMD EPYC).", "r²SCAN+SOC single point with band energies (56 atoms, 20 k-points, with a search for the band edges over many further k-points): 2.7 min on 16 vCPUs (Intel Xeon).", "Together these used 74 vCPU-minutes."]}}